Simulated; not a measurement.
{"formula": "HfCo2", "space_group": "Fd-3m", "property": "optical response and colour of a metal", "method": {"name": "r²SCAN", "program": "dft", "known_error": "In our tests on 21 metals, its reflectance near 633 nm missed the measured one by 4 percentage points in the median, but by 19 to 28 in copper, TiN and AuAl₂, and in an earlier test by 38 in VN."}, "notes": ["The spectrum is that of independent particles, without local fields or spin–orbit coupling. The free electrons' damping isn't calculated, but taken as 0.1 eV. The transitions between bands are smeared by 0.1 eV, and their lifetimes, which would smooth peaks and dips, are left out.", "A reflectance is a flat surface's at normal incidence, and the colour is that of its mirror reflection in daylight. They and ε are means over polarisations. The film is free-standing and has that mean ε, and the sunlight is AM1.5G. The sphere is far smaller than the wavelength, and a value for a range is a mean over photon energy. The dip is the lowest clear local minimum from 390 to 750 nm, and its place is only rough.", "These are the figures of the magnetic order that is given, and can change much with that order. The plasma energy and colour can be far off if the moments are false.", "The lowest plasmon is taken as the first energy at which ε₁ rises through zero with an ε₂ under 2, or under 5 if that zero is sharp. The strongest peak of energy loss can lie far higher. Over 8 eV ε₁ often grazes zero, so the plasmon can be many eV wide, and another zero could have counted. Its energy hasn't been tested against measurement.", "The remaining notes are on the crystal's structure and ground state.", "r²SCAN puts the magnetic metals Cr, Fe and Co too low in energy beside many of their compounds, so one that has been made can seem unstable, most of all where that element is among its competing phases.", "r²SCAN can give a metal moments that are too large, or that the real one lacks, and can choose the wrong order."], "caution": "The crystal's structure or ground state is in some doubt; see the notes after the results.", "structure": {"origin_choice": 2, "cell": {"a": 6.89}, "sites": [["Hf", "8a", 0.125, 0.125, 0.125], ["Co", "16d", 0.5, 0.5, 0.5]], "relaxed_in": "r²SCAN", "starting_structure": "a measured one from the Crystallography Open Database"}, "values": {"unscreened_plasma_energy_of_free_electrons_eV": 3.26, "lowest_plasmon_eV": 16.48, "interband_onset_eV": null, "reflectance_percent": {"450 nm": 58, "550 nm": 60, "633 nm": 64, "650 nm": 63}, "permittivity_at_633_nm": {"ε1": -1.7, "ε2": 37}, "dip_in_reflectance": {"wavelength_nm": 740, "reflectance_percent": 60}, "interband_ε2": {"0.5 eV": 50, "0.75 eV": 50, "1 eV": 49, "1.25 eV": 42, "1.5 eV": 37, "2 eV": 35, "3 eV": 20, "5 eV": 6.9}, "plasmonic_quality_−ε1/ε2_at_633_nm": 0.05, "colour_CIELAB": {"L*": 82, "a*": 1, "b*": 2, "C*": 3}, "sunlight_absorbed_by_an_opaque_piece_percent": 38, "daylight_through_a_10_nm_film_percent": 15, "absorption_of_a_small_sphere_in_water_um2_per_um3": {"400 to 700 nm": 10, "700 to 1350 nm": 3.3}, "mean_interband_ε2_from_800_to_2500_nm": 46}, "ground_state": {"method": "r²SCAN", "program": "dft", "energy_above_hull_meV_per_atom": 22, "magnetic_order": "ferromagnetic"}, "notes_on_the_results": {"notes": ["The mean ε₁ first rises through zero at 0.40 eV, but with an ε₂ of 62 that is too damped to count as a plasmon. The lowest zero that is sharp, or has little loss, is the plasmon at 16.48 eV.", "The mean ε₂ of the transitions between bands is already over 1 at 0.3 eV, the lowest energy that is looked at, so no onset is given. A clear window, in which it stays under 1 just above the plasmon, is looked for only where the plasmon lies under 5 eV.", "The absorption of a small sphere of it in water has no strong, clear peak between 0.5 and 5 eV, but rises to 77 μm² per μm³ by 5 eV. The sphere's plasmon needs ε₁ near −3.5 and a small ε₂.", "The remaining notes are on the crystal's structure and ground state.", "Learned potentials relaxed some other structures of this formula and put them higher, and DFT didn't calculate them, so one may still be lower."]}, "run_times": {"this_property": ["r²SCAN single point with independent-particle optics (6 atoms, 10×10×10 k-mesh, 57 empty bands, spin-polarised): 3.7 min on 4 vCPUs (AMD EPYC)."]}}